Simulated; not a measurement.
{"formula": "Rb2BaO2", "space_group": "P2_1/c", "property": "effective masses", "method": {"name": "r²SCAN+rVV10 without spin–orbit coupling or phonons, as the bare bands' conductivity masses, averaged over each edge's carriers at 300 K", "program": "The DFT code and BoltzTraP2 26.3.1", "known_error": "We have no test on bands as narrow as its holes', whose masses depend strongly on the functional, and whose real carriers often hop as small polarons, while in our tests the electrons' masses of 12 semiconductors were 8% off HSE06's."}, "notes": ["A carrier's mass is the harmonic mean over directions.", "The distance to the next band is the least at one k-point, among the states within 0.1 eV of the edge.", "The remaining notes are on the crystal's structure and ground state.", "The gap in r²SCAN+rVV10 is typically 20 to 30% too narrow, by our tests."], "caution": "The crystal's structure or ground state is in some doubt; see the notes after the results.", "structure": {"cell": {"a": 9.797, "b": 7.301, "c": 7.023, "beta": 93.11}, "sites": [["Rb", "4e", 0.0119, 0.254, 0.0092], ["Rb", "4e", 0.3256, 0.6657, 0.45], ["Ba", "4e", 0.3602, 0.132, 0.3675], ["O", "4e", 0.15, 0.5292, 0.7442], ["O", "4e", 0.4499, 0.0772, 0.7135]], "relaxed_in": "r²SCAN+rVV10", "starting_structure": "a calculated one from the Alexandria database"}, "values": {"electron_mass_mₑ": 0.44, "electron_masses_by_direction_mₑ": {"at 8° from [10−1]": 0.43, "at 27° from the normal to the ab plane": 0.45, "along b": 0.46}, "electron_density_of_states_mass_mₑ": 0.44, "effective_density_of_conduction_states_at_300_K_per_cm3": 7.2e+18, "conduction_bottom_at": "Γ", "distance_to_the_next_conduction_band_eV": 0.97, "hole_mass_mₑ": 13, "hole_masses_by_direction_mₑ": {"along c": 9.4, "along b": 10, "normal to the bc plane": 28}, "hole_density_of_states_mass_mₑ": 12, "effective_density_of_valence_states_at_300_K_per_cm3": 1e+21, "valence_top_at": "Γ", "distance_to_the_next_valence_band_eV": 0.0}, "ground_state": {"method": "r²SCAN+rVV10", "program": "dft", "energy_above_hull_meV_per_atom": 33, "magnetic_order": "none"}, "notes_on_the_results": {"notes": ["The remaining notes are on the crystal's structure and ground state.", "Learned potentials relaxed some other structures of this formula and put them higher, and DFT didn't calculate them, so one may still be lower."]}, "run_times": {"this_property": ["r²SCAN+rVV10 single point with band energies, 5 runs (20 atoms, 24 k-points): from 21 s (bands at 39 k-points) to 54 s (bands at 320 k-points) on 16 vCPUs (Intel Xeon), summing to 2.9 min.", "BoltzTraP2, band interpolation and Boltzmann transport (20 atoms, 13 bands, 349 irreducible k-points): 5 s on 4 vCPUs (AMD EPYC).", "Together these used 47 vCPU-minutes."]}}